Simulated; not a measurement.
{"formula": "Sc3NbAl8", "space_group": "R3m", "property": "Bader charges", "method": {"name": "r²SCAN, with Bader's analysis of the density", "program": "our DFT code", "known_error": "In our tests on over 100 crystals, our DFT code's and VASP's mean charges of an element differed by 0.01 e in the median, and by about 0.3 e at most, in perchlorates, where our DFT code's match a calculation with all the electrons."}, "notes": ["Sites are numbered by element in the order of the structure's list, and are given only where an element's atoms differ by 0.05 e or more.", "A Bader charge is not an oxidation state: in a salt it's usually smaller, and in an alloy it also counts how the atoms share the space.", "Our own script averages the atoms' charges, and gives any maximum of the density on a bond between two like atoms of a non-metal or metalloid to those atoms.", "Electrons between the atoms, as in an electride, count as an atom's unless the density has a maximum there."], "values": {"mean_charges_e": {"Sc": 1.37, "Nb": 0.15, "Al": -0.53}, "charges_of_unlike_sites_e": {"Sc1": 1.41, "Sc2": 1.34, "Sc3": 1.37, "Al1": -0.43, "Al2": -0.64, "Al3": -0.49, "Al4": -0.58}, "mean_basin_volumes_Å3": {"Sc": 12.4, "Nb": 21.1, "Al": 18.7}}, "structure": {"cell": {"a": 5.275, "c": 25.868}, "sites": [["Sc", "3a", 0, 0, 0], ["Sc", "3a", 0, 0, 0.1259], ["Sc", "3a", 0, 0, 0.5026], ["Nb", "3a", 0, 0, 0.6259], ["Al", "3a", 0, 0, 0.3135], ["Al", "3a", 0, 0, 0.8135], ["Al", "9b", 0.1664, 0.8336, 0.8984], ["Al", "9b", 0.1672, 0.8328, 0.3952]], "relaxed_in": "r²SCAN", "starting_structure": "a calculated one from the Alexandria database"}, "ground_state": {"method": "r²SCAN", "program": "our DFT code", "energy_above_hull_meV_per_atom": 24, "magnetic_order": "none"}, "run_times": {"this_property": ["Our DFT code, r²SCAN single point with Bader charges (12 atoms, 500 k-points): 36 s on 4 vCPUs (AMD EPYC)."]}}